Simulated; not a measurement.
{"conductor": "RuAl (CsCl type)", "boundary": "Σ3 (112)[1-10] symmetric tilt boundary", "disorientation_deg": 60.0, "guest": "O as an interstitial", "series": ["The resistance that guests add to the Σ3 (112)[1-10] symmetric tilt boundary of RuAl (CsCl type)", "The resistance that O adds to conductors' grain boundaries"], "method": "Landauer transmission at zero bias between two semi-infinite perfect crystals, from plane-wave PAW DFT in our DFT code, in r²SCAN, PBEsol and LAK (the meta-GGA of Lebeda, Aschebrock and Kümmel), all on one structure. The junction's potential comes from a slab of 79 atoms, with about 15 Å or more of each crystal, k-points that span 38 Å or more, a Gaussian smearing of 0.1 eV and no search for lower electronic states. The program then solved that slab again with Fermi–Dirac occupations at 300 K, on k-points that it chose for an error of 1% in the resistance (544 inequivalent ones in r²SCAN, where the table of runs counts the first run's). Each crystal's potential comes from a bulk run of its own. The plane waves fade out smoothly around 540 eV in r²SCAN, 510 eV in PBEsol and 570 eV in LAK. The conductance per area, G, is averaged over the electrons' energies at 300 K, with the atoms at rest, and is summed over 855 inequivalent k-points in r²SCAN, which the program refined. With G₁ and G₂ the perfect crystals' ballistic conductances, the specific resistance is 1/G − (1/G₁ + 1/G₂)/2, a formula that takes the arriving electrons' directions to be randomised. 1 fΩ m² is 10⁻¹⁵ Ω m². Those sizes and methods are of the cell with 4.59 guests per nm². The clean boundary has the same cutoffs, in its own repeat.", "structure_found_by": "The clean boundary is flat, ordered and at 0 K. 1,492 trials on interatomic potentials, ranked by the learned potential PET-MAD, proposed its forms, at the crystal's own composition. r²SCAN relaxed the best in a periodic bicrystal, whose boundaries are about 14 Å apart, and this is the lowest that ended soundly, or the simplest that ties with it. It was then set between two perfect crystals at r²SCAN's lattice, which were held at the offset of that bicrystal's grains, and r²SCAN relaxed the 18 Å between them again, in a slab with about 7 Å or more of each. At 1.15 guests per nm², a learned potential proposed the guest's sites, r²SCAN relaxed 6 of them, and the lowest sound one was taken. Each denser cell starts from that site in a smaller repeat, with no new search, so it needn't be the lowest form at its coverage, and whether it would form wasn't calculated. Every cell was relaxed as a bicrystal with guests at one of its two boundaries, whose grains could part and slide, and then between perfect crystals as the clean one was. The guests are an ordered array, and not a random one. The dilute guest had no moment over 0.1 μB, so no cell has spin.", "tests": "On 15 ordered grain boundaries in 11 conductors, 25 Å of each crystal in the slab changed the resistance by at most 0.5%. Relaxing a region about 10 Å thicker around each of those boundaries changed its resistance by at most 2%. As a second code, SIESTA with TBtrans repeated 200 of our smaller ordered boundaries in PBEsol, on the same structures and by the same formula. Of those, 95 had a guest, and 183 were drawn at random. It gave no result on 2 more. Our DFT code's whole resistance differed from SIESTA's by a median 1.3%, and by at most 20%. In seven null tests, in which the guest was the host's own atom in a shaken supercell, the resistance came within 1.5% of the clean boundary's, and our margin for a real change is twice that. Without the refined run, what the guests add in the main method moved by a median 0.2% of the clean boundary's resistance, and by at most 3%, in 51 cells of 19 cases. A null test at copper's coherent twin was then 3.6% off, so without that run the margin is 7% at a boundary that reflects under a tenth.", "lab_check": "We found no usable measurement of what a known amount of an impurity adds to a boundary's resistance. On elemental metals' clean boundaries this method missed its lab check, as in earlier studies, since real polycrystals resisted up to several times as much.", "the_dilute_site": {"about": "In r²SCAN, PBEsol and RPBE, on r²SCAN's structures, scaled to each method's lattice, at a fixed length and at 0 K. A negative energy favours the boundary over the guest's lowest such site in the bulk. In 20 tests, twice the area moved such an energy by about 0.04 eV on average (3 to 6% of the mean size), and by 0.2 eV at most. The lab check above isn't of these energies.", "sort": "an added atom", "distance_from_the_boundary's_plane_A": 0.0}, "by_coverage": [{"guests_per_nm2": 1.15, "guests'_spacing_along_their_rows_and_between_those_A": [9.9, 8.8], "results": {"r²SCAN": {"specific_resistance_fOhm_m2": 0.773, "conductance_per_fOhm_m2": 0.6638, "perfect_crystal's_ballistic_conductance_per_fOhm_m2": 1.36, "percent_of_channels_reflected": 51.3, "program's_estimate_of_the_k_sum's_error_in_the_conductance_percent": 0.7}, "PBEsol": {"specific_resistance_fOhm_m2": 0.722, "conductance_per_fOhm_m2": 0.6873, "perfect_crystal's_ballistic_conductance_per_fOhm_m2": 1.36, "percent_of_channels_reflected": 49.6, "program's_estimate_of_the_k_sum's_error_in_the_conductance_percent": 0.8}, "LAK": {"specific_resistance_fOhm_m2": 0.829, "conductance_per_fOhm_m2": 0.64, "perfect_crystal's_ballistic_conductance_per_fOhm_m2": 1.36, "percent_of_channels_reflected": 53.0, "program's_estimate_of_the_k_sum's_error_in_the_conductance_percent": 0.6}}, "clean_boundary's_specific_resistance_fOhm_m2": {"r²SCAN": 0.655, "PBEsol": 0.622, "LAK": 0.698}, "added_resistance_fOhm_m2": {"r²SCAN": 0.118, "PBEsol": 0.1, "LAK": 0.131}, "added_as_percent_of_the_clean": {"r²SCAN": 18, "PBEsol": 16, "LAK": 19}, "agreement": "All 3 methods with a value have it raise the resistance, by 16% to 19%.", "in_r²SCAN": {"guest's_neighbours_within_1.25_times_its_shortest_bonds_A": {"Al": [1.8, 1.8], "Ru": [2.21, 2.21]}, "widening_over_the_clean_boundary_A": 0.05, "grains'_slide_from_the_start_A": 0.0, "largest_change_in_a_distance_under_3.5_A_from_the_start_A": 0.01, "guest's_Bader_charge_e": -1.51}}, {"guests_per_nm2": 2.29, "guests'_spacing_along_their_rows_and_between_those_A": [6.7, 6.5], "results": {"r²SCAN": {"specific_resistance_fOhm_m2": 0.957, "conductance_per_fOhm_m2": 0.5924, "perfect_crystal's_ballistic_conductance_per_fOhm_m2": 1.37, "percent_of_channels_reflected": 56.7, "program's_estimate_of_the_k_sum's_error_in_the_conductance_percent": 0.6}, "PBEsol": {"specific_resistance_fOhm_m2": 0.876, "conductance_per_fOhm_m2": 0.6222, "perfect_crystal's_ballistic_conductance_per_fOhm_m2": 1.37, "percent_of_channels_reflected": 54.5, "program's_estimate_of_the_k_sum's_error_in_the_conductance_percent": 0.7}, "LAK": {"specific_resistance_fOhm_m2": 1.05, "conductance_per_fOhm_m2": 0.561, "perfect_crystal's_ballistic_conductance_per_fOhm_m2": 1.36, "percent_of_channels_reflected": 58.9, "program's_estimate_of_the_k_sum's_error_in_the_conductance_percent": 0.6}}, "clean_boundary's_specific_resistance_fOhm_m2": {"r²SCAN": 0.655, "PBEsol": 0.622, "LAK": 0.698}, "added_resistance_fOhm_m2": {"r²SCAN": 0.302, "PBEsol": 0.254, "LAK": 0.352}, "added_as_percent_of_the_clean": {"r²SCAN": 46, "PBEsol": 41, "LAK": 50}, "agreement": "All 3 methods with a value have it raise the resistance, by 41% to 50%.", "in_r²SCAN": {"guest's_neighbours_within_1.25_times_its_shortest_bonds_A": {"Al": [1.81, 1.81], "Ru": [2.19, 2.2, 2.26, 2.26]}, "widening_over_the_clean_boundary_A": 0.09, "grains'_slide_from_the_start_A": 0.0, "largest_change_in_a_distance_under_3.5_A_from_the_start_A": 0.14, "guest's_Bader_charge_e": -1.5}}, {"guests_per_nm2": 4.59, "guests'_spacing_along_their_rows_and_between_those_A": [4.2, 5.2], "results": {"r²SCAN": {"specific_resistance_fOhm_m2": 1.29, "conductance_per_fOhm_m2": 0.4954, "perfect_crystal's_ballistic_conductance_per_fOhm_m2": 1.37, "percent_of_channels_reflected": 63.8, "program's_estimate_of_the_k_sum's_error_in_the_conductance_percent": 0.7}, "PBEsol": {"specific_resistance_fOhm_m2": 1.18, "conductance_per_fOhm_m2": 0.5238, "perfect_crystal's_ballistic_conductance_per_fOhm_m2": 1.37, "percent_of_channels_reflected": 61.7, "program's_estimate_of_the_k_sum's_error_in_the_conductance_percent": 0.7}, "LAK": {"specific_resistance_fOhm_m2": 1.43, "conductance_per_fOhm_m2": 0.4617, "perfect_crystal's_ballistic_conductance_per_fOhm_m2": 1.36, "percent_of_channels_reflected": 66.1, "program's_estimate_of_the_k_sum's_error_in_the_conductance_percent": 0.7}}, "clean_boundary's_specific_resistance_fOhm_m2": {"r²SCAN": 0.655, "PBEsol": 0.622, "LAK": 0.698}, "added_resistance_fOhm_m2": {"r²SCAN": 0.632, "PBEsol": 0.556, "LAK": 0.735}, "added_as_percent_of_the_clean": {"r²SCAN": 97, "PBEsol": 90, "LAK": 105}, "agreement": "All 3 methods with a value have it raise the resistance, by 90% to 105%.", "in_r²SCAN": {"guest's_neighbours_within_1.25_times_its_shortest_bonds_A": {"Al": [1.8, 1.8], "Ru": [2.14, 2.14]}, "widening_over_the_clean_boundary_A": 0.2, "grains'_slide_from_the_start_A": 0.01, "largest_change_in_a_distance_under_3.5_A_from_the_start_A": 0.16, "guest's_Bader_charge_e": -1.5}}], "the_boundary": {"about": "In r²SCAN, for the clean boundary in the periodic bicrystal. A bond joins unlike atoms within 3.23 Å. An atom is disturbed if its neighbours lie, as a root mean square, over a tenth of the shortest bond from their places in either grain.", "lattice_constants_A": [2.983, 2.983, 2.983], "energy_J_m2": 0.633, "excess_volume_A3_per_A2": 0.14, "repeat's_area_A2": 21.8, "the_boundary's_plane_is": "a mirror", "disturbed_atoms_per_nm2": 27.5, "net_bonds_missing_per_nm2": 9.2, "shortest_distances_A": {"bicrystal": {"Al–Al": 2.72, "Al–Ru": 2.53, "Ru–Ru": 2.51}, "bulk": {"Al–Al": 2.98, "Al–Ru": 2.58, "Ru–Ru": 2.98}}}, "structure_at_4.59_guests_per_nm2": {"guest's_place_among_the_atoms_between_counted_from_0": 16, "repeat_in_the_plane_A": [[4.2186, 0.0, 0.0], [0.0, 5.1668, 0.0]], "lower_crystal": {"fills_the_heights_below_A": 4.33, "vectors_A": [[4.2186, 0.0, 0.0], [0.0, 5.1668, 0.0], [-2.1093, 1.7223, 1.2178]], "atoms_A": [["Ru", 3.164, 1.726, 6.157], ["Al", 3.164, 2.587, 8.593]]}, "atoms_between_A": [["Al", 1.054, 2.58, 4.938], ["Ru", 1.054, -0.001, 4.936], ["Al", 3.164, 4.308, 6.16], ["Ru", 3.164, 1.723, 6.163], ["Al", 1.054, 0.848, 7.367], ["Ru", 1.054, 3.431, 7.37], ["Ru", 3.164, -0.002, 8.593], ["Al", 3.164, 2.589, 8.615], ["Al", 1.054, 4.326, 9.792], ["Ru", 1.054, 1.726, 9.802], ["Al", 3.164, 0.894, 11.009], ["Ru", 3.164, 3.487, 11.087], ["Al", 1.054, 2.736, 12.031], ["Ru", 1.055, 0.004, 12.307], ["Al", 3.164, 4.188, 13.63], ["Ru", 3.164, 1.543, 13.63], ["O", 1.054, 1.917, 13.633], ["Ru", 1.055, 0.009, 14.953], ["Al", 1.055, 2.742, 15.231], ["Ru", 3.164, 3.492, 16.175], ["Al", 3.164, 0.899, 16.254], ["Ru", 1.055, 1.732, 17.46], ["Al", 1.055, 4.332, 17.469], ["Al", 3.164, 2.594, 18.647], ["Ru", 3.164, 0.003, 18.669], ["Ru", 1.055, 3.436, 19.892], ["Al", 1.055, 0.853, 19.895], ["Al", 3.164, 4.312, 21.102], ["Ru", 3.164, 1.728, 21.099], ["Al", 1.055, 2.584, 22.324], ["Ru", 1.055, 0.004, 22.326]], "upper_crystal": {"fills_the_heights_above_A": 22.931, "vectors_A": [[-4.2186, 0.0, 0.0], [0.0, -5.1668, 0.0], [2.1093, -1.7223, 1.2178]], "atoms_A": [["Ru", 3.164, 1.73, 21.105], ["Al", 3.164, 0.869, 23.54]]}}, "run_times": ["r²SCAN relaxation between two leads, in our DFT code, 4 runs (54 to 217 atoms): 11 to 31 s each on one H200.", "r²SCAN relaxation of a bicrystal and its third vector, in our DFT code, 4 runs (88 to 177 atoms): 9 to 15 s each on one H200.", "r²SCAN transmission in our DFT code, 4 runs (78 to 313 atoms): 116 to 3,877 s each on one H200.", "PBEsol transmission in our DFT code, 4 runs (78 to 313 atoms): 86 to 3,054 s each on one H200.", "LAK transmission in our DFT code, 4 runs (78 to 313 atoms): 96 to 5,660 s each on one H200.", "r²SCAN relaxation of a bicrystal and its third vector, in our DFT code, 2 runs (44 to 45 atoms): 35 to 88 s each on 16 vCPUs (AMD EPYC)."]}